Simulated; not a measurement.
{"formula": "Bi3PS3", "space_group": "P2_1/m", "property": "Bader charges", "method": {"name": "r²SCAN+rVV10, with Bader's analysis of the density", "program": "our DFT code", "known_error": "In our tests on over 100 crystals, our DFT code's and VASP's mean charges of an element differed by 0.01 e in the median, and by about 0.3 e at most, in perchlorates, where our DFT code's match a calculation with all the electrons."}, "notes": ["Sites are numbered by element in the order of the structure's list, and are given only where an element's atoms differ by 0.05 e or more.", "A Bader charge is not an oxidation state: in a salt it's usually smaller, and in an alloy it also counts how the atoms share the space.", "Our own script averages the atoms' charges, and gives any maximum of the density on a bond between two like atoms of a non-metal or metalloid to those atoms.", "The values leave out spin–orbit coupling.", "The remaining notes are on the crystal's structure and ground state.", "Without spin–orbit coupling, the gap in r²SCAN+rVV10 of a compound of Pb, Bi or Po can be far wider than the real one, as it is in PbTe and Bi₂Te₃.", "With spin–orbit coupling a gap in r²SCAN+rVV10 is usually too narrow, so it needn't be nearer the real one than the gap without."], "caution": "The crystal's structure or ground state is in some doubt; see the notes after the results.", "structure": {"cell": {"a": 8.073, "b": 4.076, "c": 11.437, "beta": 99.78}, "sites": [["Bi", "2e", 0.0944, 0.25, 0.3549], ["Bi", "2e", 0.2275, 0.25, 0.8982], ["Bi", "2e", 0.5968, 0.25, 0.3552], ["P", "2e", 0.1687, 0.25, 0.6498], ["S", "2e", 0.0255, 0.25, 0.1279], ["S", "2e", 0.5409, 0.25, 0.124], ["S", "2e", 0.6688, 0.25, 0.6258]], "relaxed_in": "r²SCAN+rVV10", "starting_structure": "a calculated one from the Alexandria database"}, "values": {"mean_charges_e": {"Bi": 1.21, "P": -0.94, "S": -0.89}, "charges_of_unlike_sites_e": {"Bi1": 1.17, "Bi2": 1.3, "Bi3": 1.14, "S1": -0.86, "S2": -0.88, "S3": -0.94}, "mean_basin_volumes_Å3": {"Bi": 23.5, "P": 25.7, "S": 29.5}}, "ground_state": {"method": "r²SCAN+rVV10", "program": "our DFT code", "energy_above_hull_meV_per_atom": 71, "magnetic_order": "none"}, "notes_on_the_results": {"notes": ["The remaining notes are on the crystal's structure and ground state.", "The crystal's relaxation moved far from the starting structure."]}, "run_times": {"this_property": ["Our DFT code, r²SCAN+rVV10 single point with Bader charges (14 atoms, 100 k-points): 19 s on 16 vCPUs (AMD EPYC)."]}}